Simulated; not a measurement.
{"formula": "SrPdZn2", "space_group": "Cmcm", "property": "optical response and colour of a metal", "method": {"name": "r²SCAN", "program": "dft", "known_error": "In our tests on 21 metals, its reflectance near 633 nm missed the measured one by 4 percentage points in the median, but by 19 to 28 in copper, TiN and AuAl₂, and in an earlier test by 38 in VN."}, "notes": ["The spectrum is that of independent particles, without local fields or spin–orbit coupling. The free electrons' damping isn't calculated, but taken as 0.1 eV. The transitions between bands are smeared by 0.1 eV, and their lifetimes, which would smooth peaks and dips, are left out.", "A reflectance is a flat surface's at normal incidence, and the colour is that of its mirror reflection in daylight. They and ε are means over polarisations. The film is free-standing and has that mean ε, and the sunlight is AM1.5G. The sphere is far smaller than the wavelength, and a value for a range is a mean over photon energy.", "The lowest plasmon is taken as the first energy at which ε₁ rises through zero with an ε₂ under 2, or under 5 if that zero is sharp. The strongest peak of energy loss can lie far higher. Over 8 eV ε₁ often grazes zero, so the plasmon can be many eV wide, and another zero could have counted. Its energy hasn't been tested against measurement."], "values": {"unscreened_plasma_energy_of_free_electrons_eV": 4.75, "least_unscreened_plasma_energy_over_polarisations_eV": 3.42, "polarisation_of_plasmon_and_onset": "along c", "lowest_plasmon_eV": 10.42, "interband_onset_eV": null, "reflectance_percent": {"450 nm": 51, "550 nm": 67, "633 nm": 69, "650 nm": 70}, "permittivity_at_633_nm": {"ε1": -11, "ε2": 11}, "interband_ε2": {"0.5 eV": 66, "0.75 eV": 53, "1 eV": 30, "1.25 eV": 28, "1.5 eV": 20, "2 eV": 10, "3 eV": 6.7, "5 eV": 2.8}, "plasmonic_quality_−ε1/ε2_at_633_nm": 1.0, "colour_CIELAB": {"L*": 85, "a*": -2, "b*": 12, "C*": 12}, "sunlight_absorbed_by_an_opaque_piece_percent": 32, "daylight_through_a_10_nm_film_percent": 40, "width_of_hyperbolic_range_eV": 0.0, "absorption_of_a_small_sphere_in_water_um2_per_um3": {"400 to 700 nm": 30, "700 to 1350 nm": 4.7}, "mean_interband_ε2_from_800_to_2500_nm": 38}, "structure": {"cell": {"a": 4.186, "b": 10.968, "c": 7.508}, "sites": [["Sr", "4c", 0, 0.0538, 0.25], ["Pd", "4c", 0, 0.7777, 0.25], ["Zn", "8f", 0, 0.3268, 0.0609]], "relaxed_in": "r²SCAN", "starting_structure": "a calculated one from the Alexandria database"}, "ground_state": {"method": "r²SCAN", "program": "dft", "energy_above_hull_meV_per_atom": 13, "magnetic_order": "none"}, "notes_on_the_results": {"notes": ["The free electrons' plasma energy is 4.75 eV (5.2 along a, 3.4 along b and 5.4 along c). The plasmon is given for light polarised along c, where the crystal conducts best. That polarisation's ε₁ first rises through zero at 3.57 eV, but with an ε₂ of 6.3 that is too damped to count as a plasmon. The lowest zero that is sharp, or has little loss, is the plasmon at 10.42 eV. By axis, the lowest plasmons are: 6.82 eV along a, none under 8 eV (a zero at 5.67 eV is too damped) along b and none under 8 eV (a zero at 3.57 eV is too damped) along c.", "For light polarised along c, the ε₂ of the transitions between bands is already over 1 at 0.3 eV, the lowest energy that is looked at, so no onset is given. A clear window, in which it stays under 1 just above the plasmon, is looked for only where the plasmon lies under 5 eV.", "At 633 nm, by axis, ε is −18 + 12i along a, −2.8 + 12i along b and −13 + 7.2i along c. Depending on the polarisation, it reflects 78% along a, 51% along b and 78% along c, a contrast of 27 points.", "Between 0.5 and 5 eV, a small sphere of it in water absorbs with its most prominent peak at 4.96 eV, where its cross-section for each volume is 146 μm² per μm³ and ε is −2.8 + 2.8i for the polarisation that absorbs most. The sphere's plasmon needs ε₁ near −3.5 and a small ε₂.", "From 5.67 eV to 6.89 eV, ε₁ is negative for one polarisation and positive for another, and that is the widest of several such stretches. But to count as hyperbolic it has to be larger in size than ε₂ in both, and no such range is 0.05 eV wide. Within that stretch it comes nearest at 6.12 eV, where ε is −0.40 + 2.1i along a, 0.60 + 2.9i along b and −0.45 + 2.1i along c."]}, "run_times": {"this_property": ["r²SCAN single point with independent-particle optics (8 atoms, 384 k-points, 124 bands, k·p interpolation between the k-points): 2.9 min on 4 vCPUs (AMD EPYC)."]}}